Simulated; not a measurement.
{"formula": "Bi2Ga2Cr2O9", "space_group": "Pbam", "property": "electric field gradients and quadrupole couplings", "method": {"name": "r²SCAN+U (U = 1 eV on Cr)", "program": "dft", "known_error": "In our tests on 74 crystals, none a known magnet or with a U, 83 quadrupole couplings lay typically 10% from the measured ones, but small ones can be far off, and in four salts with nearly degenerate d orbitals Fe's Mössbauer splittings were mostly 1.6 to 3 times too large."}, "notes": ["The gradients are for atoms at rest. Vzz is the tensor's principal value of largest size. A coupling is the size of eQVzz/h, for the isotope's tabulated quadrupole moment Q (Stone, IAEA, INDC(NDS)-0833, 2021, and for Bi arXiv:2503.19488). A site's number counts its element's sites in the structure's order. The gradients are calculated with harder PAW data than usual, which can change the gradients at elements other than Bi by about a tenth.", "Spin–orbit coupling is left out, which can move the gradients at and beside Bi. In our tests it moved some heavy elements' by next to nothing, and Bi's in Bi₂Se₃ by over half.", "The gradients are those of the magnetic state, whose order, uneven filling of the orbitals or slight distortion can give a site a gradient or an asymmetry that the structure's symmetry forbids. Where it makes a site's atoms differ, the largest is given. An NQR line leaves out the hyperfine field of that order, which would split it.", "The remaining notes are on the crystal's structure and ground state.", "In our tests on oxides, the gap in r²SCAN with a U missed measured ones by 0.5 eV on average, and was about as often too wide as too narrow.", "With spin–orbit coupling a gap in r²SCAN+U is usually too narrow, so it needn't be nearer the real one than the gap without.", "r²SCAN+U can choose the wrong magnetic order, or give one to a crystal that really has none."], "caution": "Some of these results are doubtful; see the notes after them.", "structure": {"cell": {"a": 7.99, "b": 8.295, "c": 5.909}, "sites": [["Bi", "4g", 0.1746, 0.3301, 0], ["Ga", "4h", 0.1485, 0.6637, 0.5], ["Cr", "4e", 0, 0, 0.2574], ["O", "2d", 0, 0.5, 0.5], ["O", "4g", 0.1468, 0.0708, 0], ["O", "4h", 0.1339, 0.0935, 0.5], ["O", "8i", 0.1302, 0.7935, 0.2435]], "relaxed_in": "r²SCAN+U (U = 1 eV on Cr)", "starting_structure": "a guess, made by putting other elements into another crystal's structure, and relaxing or resizing it with learned potentials"}, "values": {"sites": {"Bi": {"Vzz_1e21_V_per_m2": -54.0, "asymmetry": 0.13, "Vzz_axis": "at 49° to its shortest bond (to O)", "isotope": "209Bi", "quadrupole_coupling_size_MHz": 551, "highest_NQR_line_MHz": 91.8}, "Ga": {"Vzz_1e21_V_per_m2": -3.97, "asymmetry": 0.24, "isotope": "69Ga", "quadrupole_coupling_size_MHz": 16.4, "highest_NQR_line_MHz": 8.29}, "Cr": {"Vzz_1e21_V_per_m2": 1.27, "asymmetry": 0.82, "isotope": "53Cr", "quadrupole_coupling_size_MHz": 4.62, "highest_NQR_line_MHz": 2.55}, "O1": {"Vzz_1e21_V_per_m2": 10.7, "asymmetry": 0.24, "isotope": "17O", "quadrupole_coupling_size_MHz": 6.6, "highest_NQR_line_MHz": 1.96}, "O2": {"Vzz_1e21_V_per_m2": 3.65, "asymmetry": 0.82, "isotope": "17O", "quadrupole_coupling_size_MHz": 2.26, "highest_NQR_line_MHz": 0.615}, "O3": {"Vzz_1e21_V_per_m2": -6.76, "asymmetry": 0.78, "isotope": "17O", "quadrupole_coupling_size_MHz": 4.18, "highest_NQR_line_MHz": 1.15}, "O4": {"Vzz_1e21_V_per_m2": -6.98, "asymmetry": 0.71, "isotope": "17O", "quadrupole_coupling_size_MHz": 4.32, "highest_NQR_line_MHz": 1.2}}}, "ground_state": {"method": "r²SCAN+U", "program": "dft", "energy_above_hull_meV_per_atom": 0, "magnetic_order": "antiferromagnetic"}, "notes_on_the_results": {"notes": ["Among the atoms of Bi, Vzz lies along 2 different directions.", "By Löwdin's projections, Bi's p orbital along the axis of Vzz holds 0.68 electrons, and the two across it 0.50 each on average. These counts move charge from anions to cations, so they compare only between sites with like neighbours, and to about 0.03 electron. In our tests an imbalance of under 0.2 electron followed the gradient poorly.", "Where the asymmetry is near 1, Vzz's sign and axis say little.", "The remaining notes are on the crystal's structure and ground state.", "In rougher runs, whose k-points may differ, another magnetic order lies only 2.1 meV per Cr above the one that is given, and has a gap in r²SCAN+U that is about 0.4 eV wider.", "The ground state's band edges weren't searched for again with spin–orbit coupling, so its gap with that may be too wide."]}, "run_times": {"this_property": ["r²SCAN+U single point with electric field gradients (60 atoms, 64 k-points, spin-polarised, 800 eV cutoff): 2.1 min on 32 vCPUs (AMD EPYC).", "r²SCAN+U single point (60 atoms, 64 k-points, spin-polarised): 2.1 min on 16 vCPUs (AMD EPYC).", "Together these used 1.7 vCPU-hours."]}}